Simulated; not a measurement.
{"step": "As• + HCl → As–Cl + H", "site": "a dangling bond on As, backed by one Al, one Ga and one In", "place": "1.0 Å into the In₀.₅Ga₀.₅As from interface 2, the lower As-terminated (001) face of In₀.₅Ga₀.₅As under Al₂O₃", "stack": "Al₂O₃ on As-terminated In₀.₅Ga₀.₅As(001)", "series": ["a molecule that passivates one dangling bond and frees an H atom (at H107, a dangling bond on As, backed by one Al, one Ga and one In) in a stack of Al₂O₃ on As-terminated In₀.₅Ga₀.₅As(001), by the molecule", "the step X• + HCl → X–Cl + H (X is the site's own atom), at the dangling bonds in a stack of Al₂O₃ on As-terminated In₀.₅Ga₀.₅As(001)"], "model": "The clean cell has 247 atoms and is 11.8 × 11.7 Å in the plane. It repeats 20 Å of In₀.₅Ga₀.₅As and 12 Å of amorphous Al₂O₃, with no vacuum. The cell is a periodic stack of 20 Å of In₀.₅Ga₀.₅As(001), at its own r²SCAN lattice in the plane, and 12 Å of amorphous Al₂O₃, of about 3.2 g/cm³. The alloy is ordered, with In and Ga in alternate planes that are normal to the interface. The channel's two faces have 13 As–Al and 4 As–H bonds, and 4 As–As between their own atoms. The film has just enough oxygen to close every shell. The learned potentials NEP89 and PET-MAD melted the film and cooled it over about 110 ps, with restraints that kept the faces' chosen bonds, the layers and a small dipole, and kept it from crystallising. It was chosen from several such quenches for a clean gap and a weak field in the channel, in r²SCAN. r²SCAN made and undid 12 defects in it, to let it settle, and relaxed its atoms and its period. A real interface has many local structures, and this is only one model. Its faces' As was allowed to bond to the film's metal but not to O, which sets a large dipole. Seven As atoms there are threefold. In HSE06 the film's bands, and probably its defects' levels with them, lie 1.7 eV lower against the channel than on a cation-terminated (001) face, and the barrier for electrons is 1.1 eV in place of 2.8. Measured barriers are nearer the latter.", "method": "Plane-wave PAW DFT, with waves that fade out about a cutoff of 510 eV and end at 561, the one k-point (¼, ¼, ¼) and 0.01 eV of Gaussian smearing. A model of springs sketched routes for this step, with its possible partners and the sides from which they meet. PET-MAD and another learned potential followed those, and proposed 5 routes. The meta-GGA r²SCAN took a single point at each one's top, and relaxed the ends of each, with all atoms free in a fixed lattice.", "no_result": "No barrier could be calculated, as no route that was tried had both two stable ends and a converged band.", "each_route_in_r²SCAN": ["Its end relaxed to quite another structure.", "Its start relaxed to the end's bonds, or most of the way.", "Its start relaxed to the end's bonds, or most of the way.", "Its start relaxed to the end's bonds, or most of the way and its end relaxed to quite another structure.", "Its start relaxed to the end's bonds, or most of the way."], "what_one_route's_ends_relaxed_to_in_r²SCAN": {"start": [{"atom": "Cl248", "bonds_angstrom": {"Al188": 2.4, "Al218": 2.578}, "bond_angles_degrees": [114.8]}, {"atom": "H249", "bonds_angstrom": {"As2": 1.515}}, {"atom": "As2", "bonds_angstrom": {"H249": 1.515, "Ga12": 2.516, "In13": 2.713, "Al188": 2.778}, "bond_angles_degrees": [77.3, 79.1, 88.2, 104.5, 110.8, 136.4]}], "end": [{"atom": "Cl248", "bonds_angstrom": {"Al188": 2.216}}, {"atom": "H249", "bonds_angstrom": {"As5": 1.51}}, {"atom": "As2", "bonds_angstrom": {"As1": 2.501, "Ga12": 2.543, "In13": 2.796}, "bond_angles_degrees": [97.0, 104.7, 106.5]}]}, "run_times": ["r²SCAN relaxation (247 atoms): 162 s on 16 vCPUs (AMD EPYC).", "r²SCAN single point with a search for lower states in the DFT code (247 atoms): 108 s on 32 vCPUs (AMD EPYC).", "sketches of the reaction's routes from a model of springs: 5 s on 2 vCPUs (Intel Xeon).", "searches for saddles and their ends with a learned potential, and not DFT (248 atoms): 66 s on one shared H100.", "r²SCAN single point, 5 runs (248 atoms): 158 to 344 s each on 16 vCPUs (AMD EPYC, AMD EPYC 9755, Intel Xeon).", "r²SCAN relaxation of a reaction's end in the DFT code, 3 runs (248 atoms): 506 to 607 s each on 16 vCPUs (AMD EPYC, Intel Xeon).", "search of the reaction's routes with the learned potential PET-MAD (248 atoms): 1,120 s on 16 vCPUs (AMD EPYC).", "r²SCAN relaxation of a reaction's end in the DFT code, 11 runs (248 atoms): 24 to 74 s each on one H100."]}